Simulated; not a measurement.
{"formula": "La8MgAl7O24", "space_group": "Pm-3m", "property": "lattice thermal conductivity", "of": {"temperature_K": 300}, "method": {"name": "harmonic phonons by finite displacements in r²SCAN", "program": "Our DFT code for the forces and phonopy 4.13 for the interpolation, with our own scripts for the force constants and sums", "known_error": "In our tests of r²SCAN, 11 of 136 crystals with a measured structure had an imaginary mode, and in 7 crystals whose lowest mode was at 20i to 73i cm⁻¹, VASP's lay within 9 cm⁻¹ of it."}, "notes": ["The electrons are smeared by 0.15 eV, which weakens any anomaly that comes from the Fermi surface.", "In a metal an imaginary mode can depend on the functional: in our test on a compound without moments, one of about 70i cm⁻¹ in r²SCAN was a real 75 in PBEsol.", "The k-points can move a metal's low modes far: in our tests a denser mesh raised one by half in one metal, and made a large imaginary one real in another."], "caution": "Some of these results are doubtful; see the notes after them.", "structure": {"cell": {"a": 7.609}, "sites": [["La", "8g", 0.2488, 0.2488, 0.2488], ["Mg", "1a", 0, 0, 0], ["Al", "1b", 0.5, 0.5, 0.5], ["Al", "3c", 0, 0.5, 0.5], ["Al", "3d", 0.5, 0, 0], ["O", "6e", 0.2606, 0, 0], ["O", "6f", 0.2503, 0.5, 0.5], ["O", "12h", 0.2519, 0.5, 0]], "relaxed_in": "r²SCAN", "starting_structure": "a calculated one from the Materials Project"}, "values": {"conductivity_W_per_m_K": null}, "ground_state": {"method": "r²SCAN", "program": "our DFT code", "energy_above_hull_meV_per_atom": 31, "magnetic_order": "none"}, "notes_on_the_results": {"notes": ["No conductivity was calculated, since the Boltzmann equation needs every phonon to be real.", "The imaginary modes weren't calculated again with more k-points, although too few can make one where the bands are steep.", "There are imaginary modes at 2 of the 4 wavevectors that were calculated. The lowest calculated mode is 118i cm⁻¹ at Γ. It has 100% of its kinetic energy on O. O moves furthest. So the crystal, as calculated, would distort at 0 K, unless zero-point motion prevents it. Heat can make such a structure stable, which harmonic phonons can't show.", "The remaining notes are on the crystal's structure and ground state.", "The ground state's Fermi level lies less than 0.1 eV below a gap of about 4.0 eV, with 1 hole between them for every 40 atoms. A functional without exact exchange, or a high symmetry, can spread out a carrier that the real crystal traps."]}, "run_times": {"this_property": ["Our DFT code, r²SCAN single point, 37 runs: from 13 s (40 atoms, 128 k-points) to 2.5 min (80 atoms, 4×4×4 k-mesh) on 16 vCPUs, summing to 51 min.", "phonopy, phonon spectrum and thermal properties from given force constants (40 atoms): 2 s on 4 vCPUs (Intel Xeon).", "phonopy, phonon density of states from given force constants (40 atoms): 2 s on 4 vCPUs (Intel Xeon).", "Together these used 14 vCPU-hours."]}}